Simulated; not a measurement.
{"formula": "NiRuRh6", "space_group": "P4/mmm", "property": "magnetic ordering temperature, exchange couplings and magnons", "method": {"name": "r²SCAN linear response, with a classical Monte Carlo", "program": "The DFT code and UppASD 6.0.2"}, "notes": ["The spins are turned slightly, with all the electrons free to relax, and the energy is mapped on E = −Σ J e·e over pairs of unit vectors, so a positive J favours parallel spins.", "The Curie–Weiss temperature is much rougher than an ordering temperature, and can have the wrong sign where couplings compete.", "A coupling's neighbours are the number of such pairs that an atom of its first site has, on average.", "The remaining notes are on the crystal's structure and ground state.", "r²SCAN can give a metal moments that are too large, or that the real one lacks, and can choose the wrong order."], "caution": "Some of these results are doubtful; see the notes after them.", "values": {"neel_temperature_K": 120, "mean_field_temperature_K": 158, "curie_weiss_temperature_K": -66, "model_keeps_the_order": true, "magnon_bandwidth_meV": 89, "fastest_magnon_speed_km_per_s": 45, "slowest_magnon_speed_km_per_s": 25, "mean_spins_with_what_they_induce_μB": {"Ni": 1.24}, "chief_couplings": [{"pair": "Ni–Ni", "distance_Å": 3.77, "neighbours": 4, "spins": "half opposed", "J_meV": 4.01}, {"pair": "Ni–Ni", "distance_Å": 5.32, "neighbours": 4, "spins": "opposed", "J_meV": -7.27}, {"pair": "Ni–Ni", "distance_Å": 7.53, "neighbours": 2, "spins": "parallel", "J_meV": -0.43}, {"pair": "Ni–Ni", "distance_Å": 7.53, "neighbours": 2, "spins": "parallel", "J_meV": 0.09}, {"pair": "Ni–Ni", "distance_Å": 7.53, "neighbours": 2, "spins": "parallel", "J_meV": -0.07}, {"pair": "Ni–Ni", "distance_Å": 8.43, "neighbours": 16, "spins": "half opposed", "J_meV": {"from": -0.32, "to": -0.1}}, {"pair": "Ni–Ni", "distance_Å": 9.23, "neighbours": 8, "spins": "opposed", "J_meV": -0.32}, {"pair": "Ni–Ni", "distance_Å": 10.66, "neighbours": 4, "spins": "parallel", "J_meV": 1.11}, {"pair": "Ni–Ni", "distance_Å": 10.66, "neighbours": 8, "spins": "parallel", "J_meV": 0.53}, {"pair": "Ni–Ni", "distance_Å": 11.3, "neighbours": 2, "spins": "parallel", "J_meV": 0.37}, {"pair": "Ni–Ni", "distance_Å": 11.3, "neighbours": 16, "spins": "half opposed", "J_meV": -0.22}, {"pair": "Ni–Ni", "distance_Å": 11.3, "neighbours": 2, "spins": "opposed", "J_meV": 0.05}]}, "structure": {"cell": {"a": 3.765, "c": 7.544}, "sites": [["Ni", "1a", 0, 0, 0], ["Ru", "1b", 0, 0, 0.5], ["Rh", "1c", 0.5, 0.5, 0], ["Rh", "1d", 0.5, 0.5, 0.5], ["Rh", "4i", 0, 0.5, 0.25]], "relaxed_in": "r²SCAN", "starting_structure": "a calculated one from the Alexandria database"}, "ground_state": {"method": "r²SCAN", "program": "dft", "energy_above_hull_meV_per_atom": 24, "magnetic_order": "antiferromagnetic"}, "notes_on_the_results": {"notes": ["In this calculation it is a metal.", "All of one atom's couplings add up to: Ni +40.9 meV. In such a sum each counts as positive where it favours this order. The model fades them out between 12 and 24 Å, and each sum is of the faded ones, though the chief couplings are given whole. In the model, parallel spins lie 29 meV per spin above this order, with the structure held.", "In the model this order is stable against every small turn, so no spiral, canting or other order lies lower.", "The magnons are from linear spin-wave theory without anisotropy. The higher magnons would be broadened by the electrons' spin flips.", "The response is on a k-mesh of 500 points, with a smearing of 0.1 eV.", "A metal's distant couplings converge slowly. In our test on 142 metals of up to 16 atoms, by the force theorem, a k-mesh 1.5 times as fine, with the couplings faded out by 36 Å, changed the mean-field temperature by a median 1%. It changed those stiffnesses and magnon speeds that we would give as values by a median 3%, and one in ten by over 14%, and it reversed the order's stability against small turns in 9 of the metals."]}, "run_times": {"this_property": ["r²SCAN single point (16 atoms, 72 k-points, spin-polarised, light settings): 38 s on 4 vCPUs (Intel Xeon).", "r²SCAN single point with exchange couplings (16 atoms, 500 k-points, spin-polarised): 17 min on 16 vCPUs (Intel Xeon).", "UppASD, classical Heisenberg Monte Carlo temperature scan with the model's ground state and spin waves (2 spins and 518 couplings per cell, supercells of some thousands of spins): 4.9 min on 2 vCPUs (AMD EPYC).", "Together these used 4.6 vCPU-hours."]}}